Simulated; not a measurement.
{"property": "migration barrier of a dopant or an impurity", "host": "HfSiO4", "host_structure": "zircon-type", "guest": "Sn", "defect": "interstitial Sn", "charge": 4, "unpaired_electrons": 0, "choice_of_charge": "A rough first look in r²SCAN tried the charges +4, +2 and 0. This one was taken as the lowest of those over part of the gap. It needn't be the stable one at a given Fermi level.", "definition": "The highest point of the lowest path that was found on which the guest can travel without end in at least one direction, counted from the defect's lowest form (a form is a relaxed local minimum), at a fixed charge and spin. As for diffusion in equilibrium, the path needn't pass through that form, though a guest that starts there has to get out of it first. The guest may take a host atom's site while that atom stays beside it (within 3.3 Å for the lowest form, unless the path has a lower one, and about 4.7 Å on the way, or 0.3 Å more in the larger cell). It leaves out the energy to form the defect, and any trapping at others.", "method": "Plane-wave PAW DFT in our DFT code, on the host's r²SCAN lattice, with the supercell fixed and all atoms free. Forms were relaxed from many starts and joined by climbing-image elastic bands, in r²SCAN at 420 eV, in 96 sites with one mean-value k-point. The search then went on from its low forms and hops in 324 sites with the Γ point. In all it took 120 relaxations and 103 bands in r²SCAN. r²SCAN's barrier is from single points on the deciding structures, at 520 eV with one mean-value k-point. HSE06's adds to each of those the change from r²SCAN to HSE06 in the 96-site cell, where both relaxed the forms and the bands. HSE06 had no search of its own. The barrier has no spin polarisation. Single points at 420 eV, with the searches' k-points, then tested the lowest form and the highest saddle against r²SCAN's triplet and, if that lay under 2.5 eV above, against a start with opposite spins. Warnings about magnetism can come from those. A charged cell has a uniform background, and no correction, which would nearly cancel in a barrier. There is no zero-point, thermal, spin–orbit or added dispersion term.", "known_errors": "Against measured barriers of interstitials, r²SCAN missed 13 in covalent semiconductors, mostly silicon, by 0.11 eV on average (at worst 0.75 too low); 5 of H, Li and He in TiO₂, SnO₂ and In₂O₃ by 0.42 eV on average (at worst 1.15 too low); and 10 loosely measured ones, most in nitrides, by 0.43 eV on average (at worst 1.15 too low). HSE06 did about as well. None was of a halogen or in HfO₂, ZrO₂ or Al₂O₃, and a measured barrier can include trapping or be along a harder direction. The search can miss a lower form or path. A second one, with other random starts and twice the effort, moved 3 of 97 barriers by over 0.1 eV. VASP, on the same structures, came within 0.02 eV of 18 r²SCAN barriers of closed-shell defects in hosts with a gap, on average, and 0.11 at worst.", "migration_barrier_eV": {"r2SCAN": 1.38, "HSE06": 1.42}, "r2SCAN_barrier_is_for_travel": "along [0 0 1]", "directions": {"about": "These are r²SCAN's as relaxed, and those by extent count from form A. Directions and planes are in the conventional cell, and stand for their equivalents, which together may span more dimensions than one path does. All but the lowest had a lighter search, and so are upper bounds.", "r2SCAN_barriers_by_extent_of_travel_eV": {"along [0 0 1]": 1.38, "in all three dimensions": 2.01}}, "path": {"about": "Structures and energies here are r²SCAN's as relaxed, before the final single points, and energies count from form A. A letter stands for all of a form's copies by symmetry, and a hop may be taken either way. Up to five of the lowest forms are listed, with those on the path. Other atoms than those named may lie well off their sites.", "forms": {"A": {"r2SCAN_energy_eV": 0.0, "is": "Sn between the sites, with a displaced Si atom 3.3 Å from it. Nearest to the guest are 2 O at 1.88 to 1.89 Å and 3 O at 2.10 to 2.21 Å."}, "B": {"r2SCAN_energy_eV": 0.75, "is": "Sn between the sites. Nearest to the guest are 6 O at 1.98 to 2.07 Å."}, "C": {"r2SCAN_energy_eV": 0.79, "is": "Sn between the sites. Nearest to the guest are 6 O at 1.90 to 2.17 Å."}, "D": {"r2SCAN_energy_eV": 0.99, "is": "Sn 0.3 Å from a site of Si, with a displaced Si atom 3.1 Å from it. Nearest to the guest are 4 O at 1.85 to 2.03 Å."}, "E": {"r2SCAN_energy_eV": 1.19, "is": "Sn between the sites. Nearest to the guest are 5 O at 1.92 to 2.11 Å."}}, "hops": [{"hop": 1, "between": ["C", "B"], "largest_moves": "Si by 0.9 Å", "r2SCAN_energies_along_it_eV": [0.79, 0.98, 1.38, 1.0, 0.75], "is_the_highest": true}, {"hop": 2, "between": ["C", "A"], "largest_moves": "Si by 1.4 Å and Sn by 0.7 Å", "r2SCAN_energies_along_it_eV": [0.79, 1.07, 1.32, 1.16, 0.61, 0.0]}, {"hop": 3, "between": ["A", "A"], "largest_moves": "Sn by 0.6 Å", "r2SCAN_energies_along_it_eV": [0.0, 0.1, 0.11, 0.1, 0.0]}], "a_sequence_of_hops_that_repeats": [1, 2, 3, 2, 1], "at_the_highest_saddle": "Nearest to the guest are 6 O at 1.94 to 2.09 Å."}, "r2SCAN_as_relaxed_by_sites_in_the_supercell_eV": {"96": 1.22, "324": 1.38, "96, for the larger cell's form and saddle": 1.31}, "structures": {"about": "The cells are the host's r²SCAN ones. The atoms are those within 4.5 Å of the guest, in Å from it, as r²SCAN relaxed them. The saddle needn't lie beside the lowest form.", "space_group": "I4_1/amd (141)", "conventional_cell_ang": [[6.582, 0.0, 0.0], [0.0, 6.582, 0.0], [0.0, 0.0, 5.971]], "supercell_ang": [[-9.872, 9.872, 8.957], [9.872, -9.872, 8.957], [9.872, 9.872, -8.957]], "lowest_form": ["Sn 0.00 0.00 0.00", "O 0.42 1.52 1.02", "O -1.07 -0.21 -1.54", "O 0.24 -2.08 0.12", "O 2.02 -0.04 -0.69", "O -0.90 -0.74 1.88", "O -2.18 1.34 0.83", "Si -1.04 -2.23 1.20", "O 2.28 -0.88 1.61", "O -1.11 2.42 -1.42", "Hf 2.49 1.29 1.38", "O -2.19 -2.26 0.09", "Si 2.31 1.22 -1.76", "Hf -1.03 -2.28 -1.95", "Hf -0.89 1.25 2.80", "O 1.08 1.25 -2.80", "O 1.11 -2.18 -2.19", "Hf 2.44 -2.24 -0.29", "Si -2.23 2.46 -0.29", "O 2.42 2.38 -0.65", "O 1.17 1.16 3.24", "Hf -0.96 1.11 -3.33", "O -0.95 -0.97 -3.77", "Si 2.32 -2.10 2.70", "O -0.87 3.28 2.39", "O -0.94 -3.30 2.35", "O -4.23 -0.05 -0.64", "O -3.02 1.04 -2.90", "O -3.07 -2.16 -2.23", "O 2.33 -3.32 1.62", "O 2.41 3.30 1.68", "O 1.10 -2.09 3.78", "O 0.27 4.46 0.11"], "highest_saddle": ["Sn 0.00 0.00 0.00", "O -0.38 1.87 -0.30", "O -0.30 -1.95 0.29", "O -1.31 0.29 1.53", "O 1.66 -0.44 -1.13", "O 1.67 0.37 1.16", "O -1.40 -0.45 -1.49", "Si -1.66 -1.92 -0.75", "Si -1.87 1.77 0.99", "Hf 2.00 1.90 -0.85", "Hf 2.02 -1.94 0.86", "O 0.60 1.64 -2.59", "O 0.61 -1.71 2.61", "Hf -1.56 1.75 -2.27", "O -2.82 1.73 -0.29", "Si 1.81 1.65 2.25", "O -2.75 -1.83 0.39", "Si 1.78 -1.72 -2.23", "Hf -1.56 -1.81 2.34", "O 1.86 2.83 1.14", "O 1.87 -2.90 -1.12", "O -1.28 2.91 1.91", "O 0.54 -1.72 -3.26", "O 0.60 1.62 3.32", "O -1.59 -2.95 -1.92", "O 3.91 1.60 -0.32", "O 3.92 -1.66 0.34", "O -1.47 0.39 -4.06", "O 3.03 1.67 -2.67", "O -1.47 -0.45 4.10", "O 1.84 3.81 -1.18", "O 3.04 -1.72 2.68", "Hf -1.40 1.70 3.83", "O -1.50 3.73 -1.83", "O -3.18 1.56 2.66", "Si 1.78 1.62 -3.73", "O 1.84 -3.86 1.20", "Hf -1.50 -1.75 -3.83", "O -1.48 -3.80 1.85", "Si 1.79 -1.69 3.75"]}, "warnings_in_any_run_including_those_set_aside": {"cutoff_below_recommended": "The cutoff of 420 eV is below the recommended 500 eV.", "changed_orbitals": "An atom's p, d or f electrons moved to other orbitals or atoms between two SCF runs.", "barrier_in_doubt": "The path is highest at an end point, so it has no barrier, to the accuracy of force_tolerance.", "neb_end_point": "The first end point is at least 0.184 eV higher than another geometry on the same side of the energy maximum, so the barrier from this end point is underestimated."}, "run_times": ["a first look at one charge, with several r²SCAN relaxations side by side, in our DFT code (97 atoms): 310 s on 16 vCPUs (AMD EPYC).", "a stretch of the search, which is many r²SCAN relaxations and elastic bands, in our DFT code, 4 runs (97 to 325 atoms): 1,337 to 6,393 s each on 16 vCPUs (AMD EPYC).", "r²SCAN single point, in our DFT code, 2 runs (97 atoms): 25 to 27 s each on 16 vCPUs (AMD EPYC).", "r²SCAN single point, at the higher cutoff and on the finer mesh, in our DFT code, 4 runs (325 atoms): 158 to 176 s each on 16 vCPUs (AMD EPYC).", "relaxations in r²SCAN and then in HSE06, in our DFT code (97 atoms): 108 s on 16 vCPUs (AMD EPYC).", "elastic bands in r²SCAN and then in HSE06, with their ends' relaxations, in our DFT code, 3 runs (97 atoms): 315 to 479 s each on 16 vCPUs (AMD EPYC).", "HSE06 single point, in our DFT code (97 atoms): 63 s on 16 vCPUs (AMD EPYC).", "r²SCAN single points that test a closed shell against spin-polarised states, in our DFT code, 3 runs (97 to 325 atoms): 68 to 354 s each on 16 vCPUs (AMD EPYC)."]}